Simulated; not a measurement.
{"series": "the passivants of one O vacancy (at O92, a vacancy of O) in a stack of amorphous HfO₂ on amorphous InGaZn₄O₇, by the passivant", "what_changes": "the passivant", "about": "These values are gathered from the members' own records, and the series may have further members that aren't given here. A pair of members is compared in the methods that have both. The methods disagree on it if two put it in opposite orders, each by more than any stated margin, and it's otherwise too close to tell if one is within that margin. Signs are counted likewise. A percentage is null where the mean size is within the margin. Agreement between methods doesn't show that they're right.", "quantities": [{"quantity": "the binding energy against the free atoms or radicals, in eV, with the Fermi level at mid-gap in amorphous InGaZn₄O₇", "methods_and_checks": ["Plane-wave PAW DFT, with waves that fade out about a cutoff of 510 eV and end at 561, the one k-point (¼, ¼, ¼) and 0.01 eV of Gaussian smearing. The meta-GGA r²SCAN and the screened hybrid HSE06 each relaxed all the atoms, at a fixed lattice. The learned potential PET-MAD proposed the forms. Each defect is in its lowest held charge, and a group such as OH is whole unless a note says otherwise. A layer's band edges are calculated apart, in the same functional on a k-mesh, and lined up by the potential at its inner atoms. They are the bulk material's, and lack a thin layer's confinement, though a monolayer's are those of the lone sheet. A crystal's have r²SCAN's shift from spin–orbit coupling, which nothing else has, and a glass's lie in the tails of its bands. Against 10 measured activation energies of H₂'s reaction with dangling bonds and of the H's loss, with zero-point terms, HSE06 was 0.35 eV off on average (16% of their size). That missed our marks, but beat predicting no change between like cases. The others' mean misses were: HISS 0.36 eV (17%), r²SCAN 0.39 eV (18%). At the Si and Ge of a channel, its barriers counted from H₂ in the gas were on average 0.33 eV too low (21%), and its energies to free an H atom 0.48 eV too high (18%). Some of the measured barriers count from H₂ dissolved in the oxide, which could move that first error by 0.1 eV (6%) either way. Those are all in Si, SiGe, SiC or SiO₂, and no other material's, passivant's or step's energy was checked. r²SCAN's anharmonic X–H stretches were on average 2.6% from 12 measured ones, some of them on free surfaces. That failed our check, as it did no better between like cases than predicting no change. Against 10 measured levels of dangling bonds at Si and SiC under SiO₂, HSE06 was 0.58 eV off on average (28% of the gap). That failed our check, as it did no better between like cases than predicting no change. On Si its +1/0 levels were on average 0.31 eV too low (28%), and its 0/−1 levels 0.13 eV too high (12%). On SiC those of a C adatom over a second-layer C, which may not be the measured centre, were 2.01 eV too high (62%). Against 46 measured levels of main-group defects in bulk crystals, placed in the middle of such stacks' channels, HSE06 gave a value for 43, and was 0.13 eV off on average (7% of the gap). That missed our marks, but beat predicting no change between like cases. Against 24 measured levels of transition metals placed likewise, HSE06 was 0.18 eV off on average (13% of the gap). That passed our check. Against 9 measured levels in insulators, which are less surely assigned, HSE06 gave a value for 7, and was 0.54 eV off on average (8% of the insulator's calculated gap), mostly too low. That missed our marks, but beat predicting no change between like cases. Against 36 measured valence offsets at insulators, HSE06 was 0.73 eV off on average (36% of their size), mostly too low. That missed our marks, but beat predicting no change between like cases. HSE06's isotropic hyperfine couplings were a median of 22% from 9 measured ones. That missed our marks, but beat predicting no change between like cases."], "members": [{"member": "2 F", "note": "At mid-gap HSE06 has the charge +2 when bare, and 0 with the passivant.", "HSE06": 5.32, "HISS": 5.51, "r²SCAN": 6.63}, {"member": "2 H", "note": "At mid-gap HSE06 has the charge +2 when bare, and +4 with the passivant. In HSE06's charge +4 the passivant has left the vacancy's neighbours, and bonds only to O217 and O137. That charge's energies and levels are those of the open vacancy with the passivant beside it. This site's other passivants may count from the higher form, so their energies needn't compare with these. With the passivant: In charge 0 the atoms ended in different forms in HSE06 and r²SCAN, so part of their difference is one of structure.", "HSE06": 7.9, "HISS": 8.21, "r²SCAN": 7.25}, {"member": "F", "note": "At mid-gap HSE06 has the charge +2 when bare, and +1 with the passivant.", "HSE06": 3.12, "HISS": 3.18, "r²SCAN": 3.81}, {"member": "H", "note": "At mid-gap HSE06 has the charge +2 when bare, and +3 with the passivant. In HSE06's charge +3 the passivant has left the vacancy's neighbours, and bonds only to O137. That charge's energies and levels are those of the open vacancy with the passivant beside it. In HSE06's charge +2 the passivant has left the vacancy's neighbours, and bonds only to O111. The vacancy has itself moved or spread, so that charge's energies and levels include a rearrangement. In HSE06's charge +1 the passivant has left the vacancy's neighbours, and bonds only to O111. The vacancy has itself moved or spread, so that charge's energies and levels include a rearrangement. With the passivant: In HSE06 these atoms have left their sites in the clean stack, by up to 1.9 Å: in charge +2 and +1, O83. The energies and levels of such a charge include that rearrangement.", "HSE06": 3.89, "HISS": 4.04, "r²SCAN": 3.57}, {"member": "N", "note": "At mid-gap HSE06 has the charge +2 when bare, and +4 with the passivant. With the passivant: In HSE06 these atoms have left their sites in the clean stack, by up to 3.0 Å: in charge +5, +4 and +3, N264 and O117; in charge +2, O190; in charge +1, N264. The energies and levels of such a charge include that rearrangement. With the passivant: In charge −1 the atoms ended in different forms in HSE06 and r²SCAN, so part of their difference is one of structure. ", "HSE06": 3.65, "HISS": 3.6, "r²SCAN": 2.94}], "agreement": {"margin": 0.05, "all methods": {"on_each_member's_sign": {"agree": 5, "disagree": 0}, "on_each_pair's_order": {"agree": 8, "disagree": 2}}, "HISS against HSE06": {"on_each_member's_sign": {"agree": 5, "disagree": 0}, "on_each_pair's_order": {"agree": 10, "disagree": 0}, "mean_difference": 0.132, "mean_absolute_difference_as_percent_of_the_mean_size": 3.2, "mean_absolute_difference_in_changes_between_members_as_percent_of_their_mean_size": 7.6}, "r²SCAN against HSE06": {"on_each_member's_sign": {"agree": 5, "disagree": 0}, "on_each_pair's_order": {"agree": 8, "disagree": 2}, "mean_difference": 0.064, "mean_absolute_difference_as_percent_of_the_mean_size": 15.4, "mean_absolute_difference_in_changes_between_members_as_percent_of_their_mean_size": 47.9}}}, {"quantity": "the energy that passivation takes up, in eV, with atoms exchanged with their elements and the Fermi level at mid-gap in amorphous InGaZn₄O₇", "methods_and_checks": ["Plane-wave PAW DFT, with waves that fade out about a cutoff of 510 eV and end at 561, the one k-point (¼, ¼, ¼) and 0.01 eV of Gaussian smearing. The meta-GGA r²SCAN and the screened hybrid HSE06 each relaxed all the atoms, at a fixed lattice. The learned potential PET-MAD proposed the forms. Each defect is in its lowest held charge, and a group such as OH is whole unless a note says otherwise. A layer's band edges are calculated apart, in the same functional on a k-mesh, and lined up by the potential at its inner atoms. They are the bulk material's, and lack a thin layer's confinement, though a monolayer's are those of the lone sheet. A crystal's have r²SCAN's shift from spin–orbit coupling, which nothing else has, and a glass's lie in the tails of its bands. Against 10 measured activation energies of H₂'s reaction with dangling bonds and of the H's loss, with zero-point terms, HSE06 was 0.35 eV off on average (16% of their size). That missed our marks, but beat predicting no change between like cases. The others' mean misses were: HISS 0.36 eV (17%), r²SCAN 0.39 eV (18%). At the Si and Ge of a channel, its barriers counted from H₂ in the gas were on average 0.33 eV too low (21%), and its energies to free an H atom 0.48 eV too high (18%). Some of the measured barriers count from H₂ dissolved in the oxide, which could move that first error by 0.1 eV (6%) either way. Those are all in Si, SiGe, SiC or SiO₂, and no other material's, passivant's or step's energy was checked. r²SCAN's anharmonic X–H stretches were on average 2.6% from 12 measured ones, some of them on free surfaces. That failed our check, as it did no better between like cases than predicting no change. Against 10 measured levels of dangling bonds at Si and SiC under SiO₂, HSE06 was 0.58 eV off on average (28% of the gap). That failed our check, as it did no better between like cases than predicting no change. On Si its +1/0 levels were on average 0.31 eV too low (28%), and its 0/−1 levels 0.13 eV too high (12%). On SiC those of a C adatom over a second-layer C, which may not be the measured centre, were 2.01 eV too high (62%). Against 46 measured levels of main-group defects in bulk crystals, placed in the middle of such stacks' channels, HSE06 gave a value for 43, and was 0.13 eV off on average (7% of the gap). That missed our marks, but beat predicting no change between like cases. Against 24 measured levels of transition metals placed likewise, HSE06 was 0.18 eV off on average (13% of the gap). That passed our check. Against 9 measured levels in insulators, which are less surely assigned, HSE06 gave a value for 7, and was 0.54 eV off on average (8% of the insulator's calculated gap), mostly too low. That missed our marks, but beat predicting no change between like cases. Against 36 measured valence offsets at insulators, HSE06 was 0.73 eV off on average (36% of their size), mostly too low. That missed our marks, but beat predicting no change between like cases. HSE06's isotropic hyperfine couplings were a median of 22% from 9 measured ones. That missed our marks, but beat predicting no change between like cases."], "members": [{"member": "2 F", "note": "At mid-gap HSE06 has the charge +2 when bare, and 0 with the passivant.", "HSE06": -3.76, "HISS": -4.22, "r²SCAN": -4.92}, {"member": "2 H", "note": "At mid-gap HSE06 has the charge +2 when bare, and +4 with the passivant. In HSE06's charge +4 the passivant has left the vacancy's neighbours, and bonds only to O217 and O137. That charge's energies and levels are those of the open vacancy with the passivant beside it. This site's other passivants may count from the higher form, so their energies needn't compare with these. With the passivant: In charge 0 the atoms ended in different forms in HSE06 and r²SCAN, so part of their difference is one of structure.", "HSE06": -3.37, "HISS": -3.69}, {"member": "F", "note": "At mid-gap HSE06 has the charge +2 when bare, and +1 with the passivant.", "HSE06": -2.34, "HISS": -2.53, "r²SCAN": -2.95}, {"member": "H", "note": "At mid-gap HSE06 has the charge +2 when bare, and +3 with the passivant. In HSE06's charge +3 the passivant has left the vacancy's neighbours, and bonds only to O137. That charge's energies and levels are those of the open vacancy with the passivant beside it. In HSE06's charge +2 the passivant has left the vacancy's neighbours, and bonds only to O111. The vacancy has itself moved or spread, so that charge's energies and levels include a rearrangement. In HSE06's charge +1 the passivant has left the vacancy's neighbours, and bonds only to O111. The vacancy has itself moved or spread, so that charge's energies and levels include a rearrangement. With the passivant: In HSE06 these atoms have left their sites in the clean stack, by up to 1.9 Å: in charge +2 and +1, O83. The energies and levels of such a charge include that rearrangement.", "HSE06": -1.62, "HISS": -1.78, "r²SCAN": -1.23}, {"member": "N", "note": "At mid-gap HSE06 has the charge +2 when bare, and +4 with the passivant. With the passivant: In HSE06 these atoms have left their sites in the clean stack, by up to 3.0 Å: in charge +5, +4 and +3, N264 and O117; in charge +2, O190; in charge +1, N264. The energies and levels of such a charge include that rearrangement. With the passivant: In charge −1 the atoms ended in different forms in HSE06 and r²SCAN, so part of their difference is one of structure. ", "HSE06": 1.26, "HISS": 1.08, "r²SCAN": 1.85}]}, {"quantity": "the level +2/+1 with the passivant, in eV over the valence edge of amorphous InGaZn₄O₇", "methods_and_checks": ["Plane-wave PAW DFT, with waves that fade out about a cutoff of 510 eV and end at 561, the one k-point (¼, ¼, ¼) and 0.01 eV of Gaussian smearing. The meta-GGA r²SCAN and the screened hybrid HSE06 each relaxed all the atoms, at a fixed lattice. The learned potential PET-MAD proposed the forms. Each defect is in its lowest held charge, and a group such as OH is whole unless a note says otherwise. A layer's band edges are calculated apart, in the same functional on a k-mesh, and lined up by the potential at its inner atoms. They are the bulk material's, and lack a thin layer's confinement, though a monolayer's are those of the lone sheet. A crystal's have r²SCAN's shift from spin–orbit coupling, which nothing else has, and a glass's lie in the tails of its bands. Against 10 measured activation energies of H₂'s reaction with dangling bonds and of the H's loss, with zero-point terms, HSE06 was 0.35 eV off on average (16% of their size). That missed our marks, but beat predicting no change between like cases. The others' mean misses were: HISS 0.36 eV (17%), r²SCAN 0.39 eV (18%). At the Si and Ge of a channel, its barriers counted from H₂ in the gas were on average 0.33 eV too low (21%), and its energies to free an H atom 0.48 eV too high (18%). Some of the measured barriers count from H₂ dissolved in the oxide, which could move that first error by 0.1 eV (6%) either way. Those are all in Si, SiGe, SiC or SiO₂, and no other material's, passivant's or step's energy was checked. r²SCAN's anharmonic X–H stretches were on average 2.6% from 12 measured ones, some of them on free surfaces. That failed our check, as it did no better between like cases than predicting no change. Against 10 measured levels of dangling bonds at Si and SiC under SiO₂, HSE06 was 0.58 eV off on average (28% of the gap). That failed our check, as it did no better between like cases than predicting no change. On Si its +1/0 levels were on average 0.31 eV too low (28%), and its 0/−1 levels 0.13 eV too high (12%). On SiC those of a C adatom over a second-layer C, which may not be the measured centre, were 2.01 eV too high (62%). Against 46 measured levels of main-group defects in bulk crystals, placed in the middle of such stacks' channels, HSE06 gave a value for 43, and was 0.13 eV off on average (7% of the gap). That missed our marks, but beat predicting no change between like cases. Against 24 measured levels of transition metals placed likewise, HSE06 was 0.18 eV off on average (13% of the gap). That passed our check. Against 9 measured levels in insulators, which are less surely assigned, HSE06 gave a value for 7, and was 0.54 eV off on average (8% of the insulator's calculated gap), mostly too low. That missed our marks, but beat predicting no change between like cases. Against 36 measured valence offsets at insulators, HSE06 was 0.73 eV off on average (36% of their size), mostly too low. That missed our marks, but beat predicting no change between like cases. HSE06's isotropic hyperfine couplings were a median of 22% from 9 measured ones. That missed our marks, but beat predicting no change between like cases."], "members": [{"member": "2 H", "note": "In HSE06 these two charges are never the lowest together. In HSE06's charge +4 the passivant has left the vacancy's neighbours, and bonds only to O217 and O137. That charge's energies and levels are those of the open vacancy with the passivant beside it. This site's other passivants may count from the higher form, so their energies needn't compare with these. With the passivant: In charge 0 the atoms ended in different forms in HSE06 and r²SCAN, so part of their difference is one of structure.", "HSE06": 3.67, "HISS": 4.34, "TASK": 3.18, "r²SCAN": 2.77}, {"member": "H", "note": "In HSE06 these two charges are never the lowest together. In HSE06's charge +3 the passivant has left the vacancy's neighbours, and bonds only to O137. That charge's energies and levels are those of the open vacancy with the passivant beside it. In HSE06's charge +2 the passivant has left the vacancy's neighbours, and bonds only to O111. The vacancy has itself moved or spread, so that charge's energies and levels include a rearrangement. In HSE06's charge +1 the passivant has left the vacancy's neighbours, and bonds only to O111. The vacancy has itself moved or spread, so that charge's energies and levels include a rearrangement. With the passivant: In HSE06 these atoms have left their sites in the clean stack, by up to 1.9 Å: in charge +2 and +1, O83. The energies and levels of such a charge include that rearrangement.", "HSE06": 2.52, "HISS": 3.12, "TASK": 1.93}, {"member": "N", "note": "In HSE06 these two charges are never the lowest together. With the passivant: In HSE06 these atoms have left their sites in the clean stack, by up to 3.0 Å: in charge +5, +4 and +3, N264 and O117; in charge +2, O190; in charge +1, N264. The energies and levels of such a charge include that rearrangement. With the passivant: In charge −1 the atoms ended in different forms in HSE06 and r²SCAN, so part of their difference is one of structure. ", "HSE06": 1.99, "HISS": 2.52, "TASK": 1.25, "r²SCAN": 1.11}], "agreement": {"margin": 0.05, "HISS against HSE06": {"on_each_member's_sign": {"agree": 3, "disagree": 0}, "on_each_pair's_order": {"agree": 3, "disagree": 0}, "mean_difference": 0.6, "mean_absolute_difference_as_percent_of_the_mean_size": 22.0, "mean_absolute_difference_in_changes_between_members_as_percent_of_their_mean_size": 8.3}, "TASK against HSE06": {"on_each_member's_sign": {"agree": 3, "disagree": 0}, "on_each_pair's_order": {"agree": 3, "disagree": 0}, "mean_difference": -0.607, "mean_absolute_difference_as_percent_of_the_mean_size": 22.2, "mean_absolute_difference_in_changes_between_members_as_percent_of_their_mean_size": 14.9}, "r²SCAN against HSE06": {"on_each_member's_sign": {"agree": 2, "disagree": 0}, "on_each_pair's_order": {"agree": 1, "disagree": 0}, "mean_difference": -0.89, "mean_absolute_difference_as_percent_of_the_mean_size": 31.4, "mean_absolute_difference_in_changes_between_members_as_percent_of_their_mean_size": 1.2}}}, {"quantity": "the level +1/0 with the passivant, in eV over the valence edge of amorphous InGaZn₄O₇", "methods_and_checks": ["Plane-wave PAW DFT, with waves that fade out about a cutoff of 510 eV and end at 561, the one k-point (¼, ¼, ¼) and 0.01 eV of Gaussian smearing. The meta-GGA r²SCAN and the screened hybrid HSE06 each relaxed all the atoms, at a fixed lattice. The learned potential PET-MAD proposed the forms. Each defect is in its lowest held charge, and a group such as OH is whole unless a note says otherwise. A layer's band edges are calculated apart, in the same functional on a k-mesh, and lined up by the potential at its inner atoms. They are the bulk material's, and lack a thin layer's confinement, though a monolayer's are those of the lone sheet. A crystal's have r²SCAN's shift from spin–orbit coupling, which nothing else has, and a glass's lie in the tails of its bands. Against 10 measured activation energies of H₂'s reaction with dangling bonds and of the H's loss, with zero-point terms, HSE06 was 0.35 eV off on average (16% of their size). That missed our marks, but beat predicting no change between like cases. The others' mean misses were: HISS 0.36 eV (17%), r²SCAN 0.39 eV (18%). At the Si and Ge of a channel, its barriers counted from H₂ in the gas were on average 0.33 eV too low (21%), and its energies to free an H atom 0.48 eV too high (18%). Some of the measured barriers count from H₂ dissolved in the oxide, which could move that first error by 0.1 eV (6%) either way. Those are all in Si, SiGe, SiC or SiO₂, and no other material's, passivant's or step's energy was checked. r²SCAN's anharmonic X–H stretches were on average 2.6% from 12 measured ones, some of them on free surfaces. That failed our check, as it did no better between like cases than predicting no change. Against 10 measured levels of dangling bonds at Si and SiC under SiO₂, HSE06 was 0.58 eV off on average (28% of the gap). That failed our check, as it did no better between like cases than predicting no change. On Si its +1/0 levels were on average 0.31 eV too low (28%), and its 0/−1 levels 0.13 eV too high (12%). On SiC those of a C adatom over a second-layer C, which may not be the measured centre, were 2.01 eV too high (62%). Against 46 measured levels of main-group defects in bulk crystals, placed in the middle of such stacks' channels, HSE06 gave a value for 43, and was 0.13 eV off on average (7% of the gap). That missed our marks, but beat predicting no change between like cases. Against 24 measured levels of transition metals placed likewise, HSE06 was 0.18 eV off on average (13% of the gap). That passed our check. Against 9 measured levels in insulators, which are less surely assigned, HSE06 gave a value for 7, and was 0.54 eV off on average (8% of the insulator's calculated gap), mostly too low. That missed our marks, but beat predicting no change between like cases. Against 36 measured valence offsets at insulators, HSE06 was 0.73 eV off on average (36% of their size), mostly too low. That missed our marks, but beat predicting no change between like cases. HSE06's isotropic hyperfine couplings were a median of 22% from 9 measured ones. That missed our marks, but beat predicting no change between like cases."], "members": [{"member": "2 H", "note": "In HSE06 these two charges are never the lowest together. In HSE06's charge +4 the passivant has left the vacancy's neighbours, and bonds only to O217 and O137. That charge's energies and levels are those of the open vacancy with the passivant beside it. This site's other passivants may count from the higher form, so their energies needn't compare with these. With the passivant: In charge 0 the atoms ended in different forms in HSE06 and r²SCAN, so part of their difference is one of structure.", "HSE06": 2.6, "HISS": 3.23, "TASK": 1.97, "r²SCAN": 1.77}, {"member": "N", "note": "In HSE06 these two charges are never the lowest together. With the passivant: In HSE06 these atoms have left their sites in the clean stack, by up to 3.0 Å: in charge +5, +4 and +3, N264 and O117; in charge +2, O190; in charge +1, N264. The energies and levels of such a charge include that rearrangement. With the passivant: In charge −1 the atoms ended in different forms in HSE06 and r²SCAN, so part of their difference is one of structure. ", "HSE06": 2.29, "HISS": 2.83, "TASK": 0.75, "r²SCAN": 1.12}], "agreement": {"margin": 0.05, "HISS against HSE06": {"on_each_member's_sign": {"agree": 2, "disagree": 0}, "on_each_pair's_order": {"agree": 1, "disagree": 0}, "mean_difference": 0.585, "mean_absolute_difference_as_percent_of_the_mean_size": 23.9, "mean_absolute_difference_in_changes_between_members_as_percent_of_their_mean_size": 29.0}, "TASK against HSE06": {"on_each_member's_sign": {"agree": 2, "disagree": 0}, "on_each_pair's_order": {"agree": 1, "disagree": 0}, "mean_difference": -1.08, "mean_absolute_difference_as_percent_of_the_mean_size": 44.4, "mean_absolute_difference_in_changes_between_members_as_percent_of_their_mean_size": 293.5}, "r²SCAN against HSE06": {"on_each_member's_sign": {"agree": 2, "disagree": 0}, "on_each_pair's_order": {"agree": 1, "disagree": 0}, "mean_difference": -1.0, "mean_absolute_difference_as_percent_of_the_mean_size": 40.9, "mean_absolute_difference_in_changes_between_members_as_percent_of_their_mean_size": 109.7}}}, {"quantity": "the level +3/+2 with the passivant, in eV over the valence edge of amorphous InGaZn₄O₇", "methods_and_checks": ["Plane-wave PAW DFT, with waves that fade out about a cutoff of 510 eV and end at 561, the one k-point (¼, ¼, ¼) and 0.01 eV of Gaussian smearing. The meta-GGA r²SCAN and the screened hybrid HSE06 each relaxed all the atoms, at a fixed lattice. The learned potential PET-MAD proposed the forms. Each defect is in its lowest held charge, and a group such as OH is whole unless a note says otherwise. A layer's band edges are calculated apart, in the same functional on a k-mesh, and lined up by the potential at its inner atoms. They are the bulk material's, and lack a thin layer's confinement, though a monolayer's are those of the lone sheet. A crystal's have r²SCAN's shift from spin–orbit coupling, which nothing else has, and a glass's lie in the tails of its bands. Against 10 measured activation energies of H₂'s reaction with dangling bonds and of the H's loss, with zero-point terms, HSE06 was 0.35 eV off on average (16% of their size). That missed our marks, but beat predicting no change between like cases. The others' mean misses were: HISS 0.36 eV (17%), r²SCAN 0.39 eV (18%). At the Si and Ge of a channel, its barriers counted from H₂ in the gas were on average 0.33 eV too low (21%), and its energies to free an H atom 0.48 eV too high (18%). Some of the measured barriers count from H₂ dissolved in the oxide, which could move that first error by 0.1 eV (6%) either way. Those are all in Si, SiGe, SiC or SiO₂, and no other material's, passivant's or step's energy was checked. r²SCAN's anharmonic X–H stretches were on average 2.6% from 12 measured ones, some of them on free surfaces. That failed our check, as it did no better between like cases than predicting no change. Against 10 measured levels of dangling bonds at Si and SiC under SiO₂, HSE06 was 0.58 eV off on average (28% of the gap). That failed our check, as it did no better between like cases than predicting no change. On Si its +1/0 levels were on average 0.31 eV too low (28%), and its 0/−1 levels 0.13 eV too high (12%). On SiC those of a C adatom over a second-layer C, which may not be the measured centre, were 2.01 eV too high (62%). Against 46 measured levels of main-group defects in bulk crystals, placed in the middle of such stacks' channels, HSE06 gave a value for 43, and was 0.13 eV off on average (7% of the gap). That missed our marks, but beat predicting no change between like cases. Against 24 measured levels of transition metals placed likewise, HSE06 was 0.18 eV off on average (13% of the gap). That passed our check. Against 9 measured levels in insulators, which are less surely assigned, HSE06 gave a value for 7, and was 0.54 eV off on average (8% of the insulator's calculated gap), mostly too low. That missed our marks, but beat predicting no change between like cases. Against 36 measured valence offsets at insulators, HSE06 was 0.73 eV off on average (36% of their size), mostly too low. That missed our marks, but beat predicting no change between like cases. HSE06's isotropic hyperfine couplings were a median of 22% from 9 measured ones. That missed our marks, but beat predicting no change between like cases."], "members": [{"member": "H", "note": "In HSE06 these two charges are never the lowest together. In HSE06's charge +3 the passivant has left the vacancy's neighbours, and bonds only to O137. That charge's energies and levels are those of the open vacancy with the passivant beside it. In HSE06's charge +2 the passivant has left the vacancy's neighbours, and bonds only to O111. The vacancy has itself moved or spread, so that charge's energies and levels include a rearrangement. In HSE06's charge +1 the passivant has left the vacancy's neighbours, and bonds only to O111. The vacancy has itself moved or spread, so that charge's energies and levels include a rearrangement. With the passivant: In HSE06 these atoms have left their sites in the clean stack, by up to 1.9 Å: in charge +2 and +1, O83. The energies and levels of such a charge include that rearrangement.", "HSE06": 2.86, "HISS": 3.59, "TASK": 2.17}, {"member": "N", "note": "In HSE06 these two charges are never the lowest together. With the passivant: In HSE06 these atoms have left their sites in the clean stack, by up to 3.0 Å: in charge +5, +4 and +3, N264 and O117; in charge +2, O190; in charge +1, N264. The energies and levels of such a charge include that rearrangement. With the passivant: In charge −1 the atoms ended in different forms in HSE06 and r²SCAN, so part of their difference is one of structure. ", "HSE06": 2.29, "HISS": 2.81, "TASK": 1.28, "r²SCAN": 1.26}], "agreement": {"margin": 0.05, "HISS against HSE06": {"on_each_member's_sign": {"agree": 2, "disagree": 0}, "on_each_pair's_order": {"agree": 1, "disagree": 0}, "mean_difference": 0.625, "mean_absolute_difference_as_percent_of_the_mean_size": 24.3, "mean_absolute_difference_in_changes_between_members_as_percent_of_their_mean_size": 36.8}, "TASK against HSE06": {"on_each_member's_sign": {"agree": 2, "disagree": 0}, "on_each_pair's_order": {"agree": 1, "disagree": 0}, "mean_difference": -0.85, "mean_absolute_difference_as_percent_of_the_mean_size": 33.0, "mean_absolute_difference_in_changes_between_members_as_percent_of_their_mean_size": 56.1}}}, {"quantity": "the level +3/+1 with the passivant, in eV over the valence edge of amorphous InGaZn₄O₇", "methods_and_checks": ["Plane-wave PAW DFT, with waves that fade out about a cutoff of 510 eV and end at 561, the one k-point (¼, ¼, ¼) and 0.01 eV of Gaussian smearing. The meta-GGA r²SCAN and the screened hybrid HSE06 each relaxed all the atoms, at a fixed lattice. The learned potential PET-MAD proposed the forms. Each defect is in its lowest held charge, and a group such as OH is whole unless a note says otherwise. A layer's band edges are calculated apart, in the same functional on a k-mesh, and lined up by the potential at its inner atoms. They are the bulk material's, and lack a thin layer's confinement, though a monolayer's are those of the lone sheet. A crystal's have r²SCAN's shift from spin–orbit coupling, which nothing else has, and a glass's lie in the tails of its bands. Against 10 measured activation energies of H₂'s reaction with dangling bonds and of the H's loss, with zero-point terms, HSE06 was 0.35 eV off on average (16% of their size). That missed our marks, but beat predicting no change between like cases. The others' mean misses were: HISS 0.36 eV (17%), r²SCAN 0.39 eV (18%). At the Si and Ge of a channel, its barriers counted from H₂ in the gas were on average 0.33 eV too low (21%), and its energies to free an H atom 0.48 eV too high (18%). Some of the measured barriers count from H₂ dissolved in the oxide, which could move that first error by 0.1 eV (6%) either way. Those are all in Si, SiGe, SiC or SiO₂, and no other material's, passivant's or step's energy was checked. r²SCAN's anharmonic X–H stretches were on average 2.6% from 12 measured ones, some of them on free surfaces. That failed our check, as it did no better between like cases than predicting no change. Against 10 measured levels of dangling bonds at Si and SiC under SiO₂, HSE06 was 0.58 eV off on average (28% of the gap). That failed our check, as it did no better between like cases than predicting no change. On Si its +1/0 levels were on average 0.31 eV too low (28%), and its 0/−1 levels 0.13 eV too high (12%). On SiC those of a C adatom over a second-layer C, which may not be the measured centre, were 2.01 eV too high (62%). Against 46 measured levels of main-group defects in bulk crystals, placed in the middle of such stacks' channels, HSE06 gave a value for 43, and was 0.13 eV off on average (7% of the gap). That missed our marks, but beat predicting no change between like cases. Against 24 measured levels of transition metals placed likewise, HSE06 was 0.18 eV off on average (13% of the gap). That passed our check. Against 9 measured levels in insulators, which are less surely assigned, HSE06 gave a value for 7, and was 0.54 eV off on average (8% of the insulator's calculated gap), mostly too low. That missed our marks, but beat predicting no change between like cases. Against 36 measured valence offsets at insulators, HSE06 was 0.73 eV off on average (36% of their size), mostly too low. That missed our marks, but beat predicting no change between like cases. HSE06's isotropic hyperfine couplings were a median of 22% from 9 measured ones. That missed our marks, but beat predicting no change between like cases."], "members": [{"member": "H", "note": "In HSE06's charge +3 the passivant has left the vacancy's neighbours, and bonds only to O137. That charge's energies and levels are those of the open vacancy with the passivant beside it. In HSE06's charge +2 the passivant has left the vacancy's neighbours, and bonds only to O111. The vacancy has itself moved or spread, so that charge's energies and levels include a rearrangement. In HSE06's charge +1 the passivant has left the vacancy's neighbours, and bonds only to O111. The vacancy has itself moved or spread, so that charge's energies and levels include a rearrangement. With the passivant: In HSE06 these atoms have left their sites in the clean stack, by up to 1.9 Å: in charge +2 and +1, O83. The energies and levels of such a charge include that rearrangement.", "HSE06": 2.69, "HISS": 3.36, "TASK": 2.05, "r²SCAN": 1.77}, {"member": "N", "note": "With the passivant: In HSE06 these atoms have left their sites in the clean stack, by up to 3.0 Å: in charge +5, +4 and +3, N264 and O117; in charge +2, O190; in charge +1, N264. The energies and levels of such a charge include that rearrangement. With the passivant: In charge −1 the atoms ended in different forms in HSE06 and r²SCAN, so part of their difference is one of structure. ", "HSE06": 2.14, "HISS": 2.66, "TASK": 1.26, "r²SCAN": 1.19}], "agreement": {"margin": 0.05, "HISS against HSE06": {"on_each_member's_sign": {"agree": 2, "disagree": 0}, "on_each_pair's_order": {"agree": 1, "disagree": 0}, "mean_difference": 0.595, "mean_absolute_difference_as_percent_of_the_mean_size": 24.6, "mean_absolute_difference_in_changes_between_members_as_percent_of_their_mean_size": 27.3}, "TASK against HSE06": {"on_each_member's_sign": {"agree": 2, "disagree": 0}, "on_each_pair's_order": {"agree": 1, "disagree": 0}, "mean_difference": -0.76, "mean_absolute_difference_as_percent_of_the_mean_size": 31.5, "mean_absolute_difference_in_changes_between_members_as_percent_of_their_mean_size": 43.6}, "r²SCAN against HSE06": {"on_each_member's_sign": {"agree": 2, "disagree": 0}, "on_each_pair's_order": {"agree": 1, "disagree": 0}, "mean_difference": -0.935, "mean_absolute_difference_as_percent_of_the_mean_size": 38.7, "mean_absolute_difference_in_changes_between_members_as_percent_of_their_mean_size": 5.5}}}]}